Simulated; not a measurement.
{"formula": "TbFeO3", "space_group": "Pnma", "property": "the electronic and static permittivities, Born charges and optical vibrations at Γ", "method": {"name": "the dielectric response, starting from the crystal as relaxed in PBEsol", "program": "our DFT code", "run_in": "PBEsol", "as_run": ["Our DFT code calculated the response to a field and the vibrations at Γ by perturbation theory in PBEsol, for the relaxed crystal, in its magnetic order. The k-mesh may be coarse for the vibrations. It wasn't refined further, since a small error in their forces would change the static permittivity by under 4%."], "by_quantity": ["birefringence: PBEsol, of the electrons alone, at long wavelengths; in size", "refractive index: PBEsol, of the electrons alone, at long wavelengths"], "in_general": "Perturbation theory gives the electronic permittivity and, except in most magnets, the Born charges. Where it can't take the ground state's functional, another stands in. Harmonic vibrations give the ions' part. Against measurements, r²SCAN's electronic permittivity was typically 5% off (HSE06's 2%), at worst 31% high or 66% low, and the top frequency 3%. Across 120 crystals, r²SCAN's static permittivity was typically 4% off below 20, and 21% above. Our DFT code gives the electrons' response and force constants. A repeat uses VASP. Our own scripts take slopes where runs give only forces or Berry phases, impose symmetry and sum rules, find the modes, and apply Gonze and Lee's formulas.", "caveats": ["In our tests r²SCAN's ε∞ was 7% above measurement in GaAs, but 29% in Cu₂O, whose band edge has d states.", "Our PAW files hold the 4f electrons of Tb in the core, as those of a trivalent ion, so its 4f moments and levels are left out unless a method treats that shell by name."]}, "caution": "Some of these results are doubtful; see the notes after them.", "structure": {"cell": {"a": 5.616, "b": 7.521, "c": 5.225}, "sites": [["Tb", "4c", 0.0736, 0.25, 0.4791], ["Fe", "4a", 0, 0, 0], ["O", "4c", 0.4638, 0.25, 0.6088], ["O", "8d", 0.1945, 0.5555, 0.6926]], "relaxed_in": "PBEsol", "starting_structure": "a measured one from the Crystallography Open Database"}, "values": {"electronic_permittivity": 14.8, "static_permittivity": 56.0, "refractive_index": 3.847, "birefringence": 0.396, "lowest_optical_vibration_at_Γ_in_cm⁻¹": 74, "highest_vibration_at_Γ_without_the_longitudinal_shift_in_cm⁻¹": 561, "highest_vibration_at_Γ_with_the_longitudinal_shift_in_cm⁻¹": 561}, "notes_on_the_results": {"notes": ["Our DFT code calculated the response to a field and the vibrations at Γ by perturbation theory in PBEsol, for the relaxed crystal, in its magnetic order. The k-mesh may be coarse for the vibrations. It wasn't refined further, since a small error in their forces would change the static permittivity by under 4%.", "Electronic permittivity ε∞, with the ions held: 15.35 along a, 16.02 along b and 13.01 along c, with a mean of 14.80. Well below the gap and above the vibrations, the mean gives a refractive index of 3.847, and the birefringence is 0.396. In PBEsol, whose gaps are usually too narrow, the least direct gap is only 0.35 eV, so the index and the figures that follow from it may be too large. In our tests r²SCAN's ε∞ was 7% above measurement in GaAs, but 29% in Cu₂O, whose band edge has d states.", "Born charges in e, as means over directions: Tb +3.92 (principal values +3.67, +3.75 and +4.35), Fe +5.39 (principal values +4.89, +5.49 and +5.79), O1 −3.12 (principal values −4.14, −3.00 and −2.23), O2 −3.09 (principal values −4.13, −2.63 and −2.52).", "Static permittivity, with the ions free and the cell held: 62.6 along a, 56.9 along b and 48.6 along c, with a mean of 56.0. Of the 41.3 that the ions add to the mean, 7.81 comes from the vibration at 194 cm⁻¹ (kinetic energy 51% Fe and 44% O), 6.75 from that at 158 cm⁻¹ (68% O, 16% Fe and 15% Tb) and 5.99 from that at 218 cm⁻¹ (65% O, 19% Fe and 16% Tb). The lowest vibration that adds 0.1 or more is at 85 cm⁻¹ (75% Tb and 22% Fe), and adds 0.29. The polar vibrations' mean frequency, weighted by what each adds and taken over inverse squares, is 195 cm⁻¹.", "Optical vibrations at Γ, without the longitudinal shift, run from 74 to 561 cm⁻¹, and number 57. The lowest one's kinetic energy is 78% Tb, 11% O and 11% Fe, and the highest one's 100% O. With the field that a long polar wave brings, the polar vibrations reach 559 cm⁻¹ at most, so the highest frequency is still the 561 of one that isn't polar."], "on_the_method": {"caveats": ["In PBEsol, whose gaps are usually too narrow, the least direct gap is only 0.35 eV, so the index and the figures that follow from it may be too large."]}}, "run_times": {"this_calculation": ["Our DFT code, PBEsol DFPT Γ-point phonons, permittivity and Born charges with their ground state (20 atoms, 180 k-points, 1,680-point k-mesh for the field's response in a reduced basis, spin-polarised): 27 min on 32 vCPUs (Intel Xeon)."]}}